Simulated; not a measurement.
{"formula": "MgAuAl4Ge2", "space_group": "R-3m", "property": "electric field gradients and quadrupole couplings", "method": {"name": "r²SCAN", "program": "dft", "known_error": "These runs use's own PAW data, which differ from the ground state's."}, "notes": ["The gradients are for atoms at rest. Vzz is the tensor's principal value of largest size. A coupling is the size of eQVzz/h, for the isotope's tabulated quadrupole moment Q (Stone, IAEA, INDC(NDS)-0833, 2021). A site's number counts its element's sites in the structure's order.", "Spin–orbit coupling is left out, which can move the gradients at and beside Au. In our tests it moved some heavy elements' by next to nothing, and Bi's in Bi₂Se₃ by over half."], "caution": "Some of these results are doubtful; see the notes after them.", "structure": {"cell": {"a": 4.143, "c": 30.96}, "sites": [["Mg", "3a", 0, 0, 0], ["Au", "3b", 0, 0, 0.5], ["Al", "6c", 0, 0, 0.1962], ["Al", "6c", 0, 0, 0.4154], ["Ge", "6c", 0, 0, 0.2804]], "relaxed_in": "r²SCAN", "starting_structure": "a calculated one, made by putting other elements into a structure from the Materials Project or the Crystallography Open Database and relaxing it with the learned potential PET-OMat"}, "values": {"sites": {"Mg": {"Vzz_1e21_V_per_m2": 0.18, "asymmetry": 0.0, "isotope": "25Mg", "quadrupole_coupling_size_MHz": 0.864, "highest_NQR_line_MHz": 0.259}, "Au": {"Vzz_1e21_V_per_m2": -3.62, "asymmetry": 0.0, "Vzz_axis": "along c (towards a neighbouring Al)", "isotope": "197Au", "quadrupole_coupling_size_MHz": 47.9, "highest_NQR_line_MHz": 24.0}, "Al1": {"Vzz_1e21_V_per_m2": 0.76, "asymmetry": 0.0, "isotope": "27Al", "quadrupole_coupling_size_MHz": 2.69, "highest_NQR_line_MHz": 0.806}, "Al2": {"Vzz_1e21_V_per_m2": -0.69, "asymmetry": 0.0, "isotope": "27Al", "quadrupole_coupling_size_MHz": 2.44, "highest_NQR_line_MHz": 0.733}, "Ge": {"Vzz_1e21_V_per_m2": 0.96, "asymmetry": 0.0, "isotope": "73Ge", "quadrupole_coupling_size_MHz": 4.53, "highest_NQR_line_MHz": 0.755}}}, "ground_state": {"method": "r²SCAN", "program": "dft", "energy_above_hull_meV_per_atom": 0, "magnetic_order": "none"}, "notes_on_the_results": {"notes": ["By Löwdin's projections in the DFT code, Au's d orbitals hold 9.47 electrons, and dxy + dx²−y² − (dxz + dyz)/2 − dz² is +0.01, with z along the axis of Vzz. These counts move charge from anions to cations, so they compare only between sites with like neighbours, and to about 0.03 electron. A positive imbalance makes Vzz more positive, but uneven p orbitals, which aren't counted, often outweigh it.", "The gradient at Au is less sure than the known error says. Those of linear gold(I) were 11 to 38% too small, and those of square-planar gold(III) up to 1.9 mm/s off, most of all where the measured one is near zero.", "At Mg, Al1, Al2 and Ge, a coarser mesh of k-points may change the gradient by up to a quarter, or by 0.04 × 10²¹ V/m² where it is small."]}, "run_times": {"this_property": ["r²SCAN single point with electric field gradients (8 atoms, 3,267 k-points): 67 s on 4 vCPUs (Intel Xeon).", "r²SCAN single point with electric field gradients on a coarser k-mesh as a check (8 atoms, 1,350 k-points): 27 s on 4 vCPUs (Intel Xeon).", "r²SCAN single point (8 atoms, 722 k-points): 16 s on 4 vCPUs (AMD EPYC).", "Together these used 7.3 vCPU-minutes."]}}